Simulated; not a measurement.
{"formula": "CrNbO4", "space_group": "C2/m", "property": "refractive index and optical absorption", "method": {"name": "r²SCAN+U by independent particles, moved to HSE06's gap, without excitons, local fields, phonons or spin–orbit coupling", "program": "dft", "known_error": "We have no test on magnets, and in our tests on 54 other crystals with direct gaps over 1.2 eV, it missed the refractive index measured below the gap by 3% on average."}, "notes": ["In a magnet one shift for all transitions is crude, and those within an ion's own shell, which colour many such crystals, are missing.", "The onsets share the error of HSE06's gap. In our tests on 44 magnetic insulators of 3d metals, HSE06 missed the measured gap, mostly an edge of absorption, by 0.7 eV on average, and was usually too wide.", "The remaining notes are on the crystal's structure and ground state.", "In our tests on oxides, the gap in r²SCAN with a U missed measured ones by 0.5 eV on average, and was about as often too wide as too narrow.", "r²SCAN+U can choose the wrong magnetic order, or give one to a crystal that really has none."], "caution": "The crystal's structure or ground state is in some doubt; see the notes after the results.", "values": {"refractive_index_at_long_wavelengths": 2.15, "electronic_permittivity": 4.6, "refractive_index_at_589_nm": 2.21, "refractive_index_at_589_nm_by_polarisation": {"at 5° from c": 2.11, "at 40° from a": 2.25, "at 30° from b": 2.26}, "birefringence_at_long_wavelengths": 0.139, "birefringence_at_589_nm": 0.152, "abbe_number": 26, "onset_of_direct_absorption_at_1_per_μm_eV": 4.4, "onset_above_band_gap_eV": 0.12, "onset_of_direct_absorption_at_10_per_μm_eV": 4.79, "direct_absorption_at_589_nm_per_μm": 0, "efficiency_of_an_ideal_solar_cell_0.5_μm_thick_by_direct_absorption_percent": 0.0}, "structure": {"cell": {"a": 9.571, "b": 8.759, "c": 7.747, "beta": 113.84}, "sites": [["Cr", "4g", 0, 0.1824, 0], ["Cr", "4i", 0.1821, 0, 0.3417], ["Nb", "4h", 0, 0.2226, 0.5], ["Nb", "4i", 0.2233, 0, 0.8585], ["O", "4i", 0.1473, 0, 0.0693], ["O", "4i", 0.1536, 0, 0.58], ["O", "8j", 0.0025, 0.15, 0.2547], ["O", "8j", 0.1536, 0.3371, 0.0747], ["O", "8j", 0.1627, 0.3462, 0.5843]], "relaxed_in": "r²SCAN+U (U = 1 eV on Cr)", "starting_structure": "a calculated one from the Alexandria database"}, "ground_state": {"method": "r²SCAN+U", "program": "dft", "energy_above_hull_meV_per_atom": 39, "magnetic_order": "antiferromagnetic"}, "notes_on_the_results": {"notes": ["Every transition is moved up by 1.23 eV, which makes the least direct gap 4.33 eV, as in HSE06. The band gap in HSE06 is 4.28 eV, and without phonons nothing is absorbed between the two.", "The transition across r²SCAN+U's least direct gap is weak: its Kane energy 2|p|²/m is 0.01 eV, as a mean over polarisations. The first transition at that point whose mean Kane energy is 1 eV or more lies 1.74 eV higher.", "The polarisations' onsets lie close together: their spread, from where one reaches 1 per μm to where all do, is 0.06 eV.", "Up to 11 eV, the mean ε₂, smoothed by 0.1 eV, has a peak of 7.8 at 6.9 eV.", "The remaining notes are on the crystal's structure and ground state.", "The crystal lies 39 meV per atom above another structure of this formula, one from Alexandria in space group C2/m too but with its atoms arranged differently."]}, "run_times": {"this_property": ["HSE06 single point with band energies (48 atoms, 18 k-points, bands at 10 k-points, spin-polarised): 2.8 min on 32 vCPUs (Intel Xeon).", "r²SCAN+U single point with independent-particle optics (48 atoms, 72 k-points, 416 bands, k·p interpolation between the k-points, spin-polarised): 7.9 min on 16 vCPUs (Intel Xeon).", "r²SCAN+U single point with independent-particle optics (48 atoms, 72 k-points, 1 k-point for the optics, 152 empty bands, spin-polarised): 5.8 min on 16 vCPUs (Intel Xeon).", "Together these used 5.2 vCPU-hours."]}}